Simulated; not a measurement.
{"formula": "NaTcCl4", "space_group": "P-1", "property": "one free layer's structure and bands, and the energy to peel it off the crystal", "method": {"name": "r²SCAN+rVV10, with HSE06 for the gap that is marked so", "program": "dft", "known_error": "Layers with moments or a Hubbard U are all but untested against measurement, and in our tests of r²SCAN+rVV10 on others its exfoliation energies lay within the wide scatter of measurements for three crystals and 35% under the one measurement for a fourth, the gaps of 11 monolayers were on average a fifth narrower than tunnelling spectra give on a substrate (which itself narrows them), and the ionisation energies of three dichalcogenides were within 0.15 eV of the usual values on a substrate, so that with the narrow gaps their affinities came out 0.4 to 0.6 eV too large, while wide-gap BN's ionisation energy was 1.5 eV too small. Those tests were all without HSE06."}, "notes": ["Here k is in the reciprocal vectors of the layer's cell.", "The layer's values leave out spin–orbit coupling.", "The free layer keeps the order of spins that it has within the crystal, and no other was tried.", "The shortest contact between the crystal's layers is Cl–Cl.", "The layer was relaxed with about 14 Å of vacuum between its images, keeping its symmetry, and wasn't tested for distortions or unstable vibrations. Its cell is converged to about 0.3% by its stress, with any steps made between relaxations in fixed cells.", "The space group and the ground state are the bulk crystal's, as are the sizes of the errors in the later notes, though their warnings about the method hold for the layer too.", "The remaining notes are on the crystal's structure and ground state.", "Without a U, the gap in r²SCAN+rVV10 of a compound with moments on an open d shell can be several times too narrow.", "r²SCAN+rVV10 can choose the wrong magnetic order, or give one to a crystal that really has none."], "caution": "Some of these results are doubtful; see the notes after them.", "values": {"exfoliation_energy_meV_per_Å2": 13.4, "exfoliation_energy_meV_per_atom": 53, "layer_band_gap_eV": 1.84, "layer_gap_is_direct": null, "layer_least_direct_gap_eV": 1.85, "layer_least_direct_gap_at": "k = (0, 0.5)", "layer_band_gap_hse06_eV": 3.15, "layer_ionisation_energy_eV": 7.56, "layer_electron_affinity_eV": 5.72, "layer_magnetic_order": "antiferromagnetic", "layer_thickness_between_outermost_nuclei_Å": 3.17, "layer_strain_when_freed_percent": {"least": -0.3, "greatest": 0.4}, "layer_spacing_in_the_crystal_Å": 5.92, "shortest_contact_between_layers_Å": 3.53}, "structure": {"free_layer": {"layer_group_in_its_standard_setting": "cmmm", "cell": {"a": 7.077, "b": 7.567, "gamma": 117.88}, "columns": ["element", "x", "y", "height_Å", "moment_within_its_sphere_μB"], "atoms": [["Na", 0.234, 0.468, 0.0, 0.0], ["Na", 0.766, 0.532, 0.0, 0.0], ["Tc", 0.3472, 0.0, 0.0, -0.88], ["Tc", 0.6528, 0.0, 0.0, 0.88], ["Cl", 0.1485, 0.7596, -1.587, -0.04], ["Cl", 0.3888, 0.2404, -1.587, -0.04], ["Cl", 0.6112, 0.7596, -1.587, 0.04], ["Cl", 0.8515, 0.2404, -1.587, 0.04], ["Cl", 0.1485, 0.7596, 1.587, -0.04], ["Cl", 0.3888, 0.2404, 1.587, -0.04], ["Cl", 0.6112, 0.7596, 1.587, 0.04], ["Cl", 0.8515, 0.2404, 1.587, 0.04]], "relaxed_in": "r²SCAN+rVV10"}, "bulk_crystal": {"cell": {"a": 7.585, "b": 7.054, "c": 7.891, "alpha": 77.41, "beta": 49.21, "gamma": 62.13}, "sites": [["Na", "2i", 0.0358, 0.2334, 0.494], ["Tc", "2i", 0.4962, 0.6544, 0.5035], ["Cl", "2i", 0.0577, 0.8855, 0.7656], ["Cl", "2i", 0.068, 0.4174, 0.7547], ["Cl", "2i", 0.4616, 0.8194, 0.2303], ["Cl", "2i", 0.4733, 0.3509, 0.2209]], "relaxed_in": "r²SCAN+rVV10", "starting_structure": "a calculated one from the Alexandria database"}}, "ground_state": {"method": "r²SCAN+rVV10", "program": "dft", "energy_above_hull_meV_per_atom": 45, "magnetic_order": "antiferromagnetic"}, "notes_on_the_results": {"notes": ["The layer's gap comes out indirect, with its valence top at a point near k = (0.06, 0.33) and its conduction bottom at k = (0, 0.5), but by under 0.1 eV, too little for the method to settle.", "In HSE06, by the DFT code, at the same positions and without spin–orbit coupling, the layer's gap is 3.15 eV. The crystal's gap in HSE06 is 2.96 eV.", "Another pattern of opposed spins may be lower in the crystal.", "The remaining notes are on the crystal's structure and ground state.", "The crystal's relaxation moved far from the starting structure."]}, "run_times": {"this_property": ["r²SCAN+rVV10 single point, 9 runs (12 atoms, spin-polarised): from 11 s (12 k-points, cell with vacuum) to 26 s (60 k-points) on 16 vCPUs, summing to 2.5 min.", "r²SCAN+rVV10 single point (12 atoms, 16 k-points, spin-polarised, cell with vacuum): 39 s on 4 vCPUs (Intel Xeon).", "r²SCAN+rVV10 relaxation in a fixed cell, 5 runs (12 atoms, 12 k-points, spin-polarised, cell with vacuum): from 19 s to 31 s (both of those: 5 steps) on 16 vCPUs (Intel Xeon), summing to 2.1 min.", "r²SCAN+rVV10 single point with band energies, 2 runs (12 atoms, 16 k-points, spin-polarised, cell with vacuum): 23 s (bands at 27 k-points) and 34 s (bands at 34 k-points) on 16 vCPUs.", "HSE06 single point with band energies (12 atoms, 12 k-points, bands at 4 k-points, spin-polarised, cell with vacuum): 58 s on 32 vCPUs (Intel Xeon).", "HSE06 single point with band energies, 2 runs (12 atoms, 36 k-points, spin-polarised): 55 s (bands at 3 k-points) and 74 s (bands at 1 k-point) on 16 vCPUs (Intel Xeon).", "Together these used 2.6 vCPU-hours."]}}